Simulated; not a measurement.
{"subject": "A step of wet etching: the Si–O bond of Si(OH)₃–OGe(OH)₃, attacked in water by water, helped by NH₃, with 3 further water molecules", "context": "The cluster is a free molecule that stands for one site of SiGe's oxide, with no lattice to hold it. The etchant is met in ammonia and the SC-1 clean. Clusters and etchants are crossed systematically, so this needn't be a workable etch, and one step's rate isn't a film's etch rate.", "cluster_smiles": "[OH][Ge]([OH])([OH])[O:2][Si:1](O)(O)O", "etchant_smiles": "[OH2:3].N", "numbered_atoms": "1 is the centre, 2 leaves it, and 3 or an atom like it attacks. Protons on N, O, S and halogens are free to move, so the names are of the starting forms.", "total_charge": 0, "method": {"search": "A learned potential (OrbMol-v2), with a correction for the solvent that we fitted to DFT, searched at random for the complexes, intermediates and saddles, with protons passing directly or by way of the other molecules. It kept only paths on which the named etchant breaks the named bond, though a water may bind the centre too, and which leave the cluster's other bonds whole. So an attack by another of the molecules, on another bond or on a capping group may be faster. Most of that search ran on a quicker network that we taught to copy the potential, which then refined the lowest. All structures are closed shells, so no path by way of radicals, or of the solid's own electrons and holes, was searched.", "structures_and_vibrations": "B3LYP-D4 in PySCF, in a C-PCM continuum of water with SMD's radii (but at least 2 Å for metals), then converged the lowest candidates, followed each saddle downhill to both its ends by relaxations in short steps, and gave the vibrations, by differences of its forces. Its basis is def2-SVP on H to F, and def2-TZVP on heavier atoms without the main groups' f functions, with diffuse functions on N, chalcogens and halogens. Every structure, vibration and energy here is from DFT or beyond. ", "energies": "Final energies are single points by PySCF, in the def2-TZVPD basis with density fitting, in SMD's continuum of water at 25 °C, with SMD18's radii for Br and I and at least 2 Å for each metal. Elements past Kr have def2's scalar-relativistic core potentials, and there is no other relativity, no spin–orbit coupling and no counterpoise correction. The second continuum is C-PCM, with 1.2 times the van der Waals radii (1.32 Å for H, and at least 2.4 Å for metals) and no surface tensions. The values in a vacuum are on the same structures. There most ions with two or more negative charges don't bind their last electrons, which only the basis holds in. CCSD(T) is a composite estimate of its basis limit in a vacuum, with ωB97M-V's solvation energy added: Hartree–Fock in quadruple zeta, MP2's correlation extrapolated from triple and quadruple zeta (both by PySCF), and Psi4's DLPNO-CCSD(T) less its local MP2 in triple zeta, with its normal cut-offs, but for a tight one on pairs and looser ones on triples. The bases are jun-cc-pV(n+d)Z for H, B to F and Al to Cl, cc-pwCVnZ for the d block, and aug-cc-pwCVnZ less its highest diffuse shell for the heavier p block, with core potentials from Cu on. The d block's outer cores and the heavier p block's d shells are correlated, and other cores are frozen. On 14 small reactions of ours, the local approximation was 0.014 eV (0.6% of their mean size) from canonical CCSD(T) on average, and at most 0.04 eV (3%), and bound every complex a little too weakly.", "charges_and_bond_orders": "Charges, Wiberg's bond orders (both in intrinsic atomic orbitals) and frontier levels are ωB97M-V's in SMD. Atoms are numbered by their lines in that point's own structure, and angles are in degrees.", "free_energies": "A free energy adds to each method's energy the zero-point and thermal terms of a rigid rotor and harmonic oscillator, with Grimme's free-rotor entropy for soft modes, at 1 mol/L. Each state is the lowest arrangement that was found for it, with no symmetry number or entropy of conformers, so values are for one bond. Changes of conformer and of hydrogen bonds, the moves of protons away from an intermediate's centre or within the reactants' and products' complexes, and a metal's uptake of water are all taken to be fast.", "barriers_and_rates": "The barrier is the largest rise in free energy along the path, from the separate reactants, their complex, or any intermediate that is reached before that rise's top. B3LYP-D4, with estimated thermal terms, judges which minima off the path are so reached. But where such a minimum seemed deep enough to raise the barrier, and its way in lay within about 30 kJ/mol of that top, ωB97M-V at 25 °C settles it for all methods. Every method's barrier is along the path that is lowest by ωB97M-V, which needn't be its own lowest. Rates are Eyring's, with no tunnelling or recrossing. The continuum is that of pure water at 25 °C at every temperature, which is a rough stand-in for a hot or concentrated bath, and its own entropy is counted in the energy. Bringing molecules together costs a gas's entropy here, so a barrier from the separate reactants probably grows too fast with temperature, by roughly 15 kJ/mol in 100 K, and these rates give no reliable activation energy."}, "known_errors": "These calculations missed their check against measurements, in every method. On 31 measured rates of molecules in water, ωB97M-V's barriers are 13 kJ/mol (17%) off on average, which is over a hundredfold in rate. It orders 49 of 53 clearly different pairs of molecules' rates rightly, but its differences are about as far off as the measured ones are large. Against 19 etch rates of Si, Ge and their compounds, each taken as one site's barrier, it's 27 kJ/mol (30%) off, and orders only 16 of 21 clear pairs rightly, so it doesn't predict selectivities. Its 22 activation energies are 30 kJ/mol (51%) too low on average. No molecule tested an oxidation, fluoride's attack on Si, or any bond of Si or Ge but Si–O, and nothing tested HfO₂, ZrO₂, a low-k film or any III–V compound but AlN. For Si–O bonds, ωB97M-V's barriers are 13 kJ/mol (19%) too high on average for four methylsiloxanes with H₃O⁺ and OH⁻, but 30 (30%) too low against six etch rates of silica. Water's own path also runs in such a bath, so a barrier above water's doesn't mean that this etchant slows the step. In our own tests, three new searches in place of the one, with an earlier and less thorough way of following them up, moved 102 barriers by 4 kJ/mol (6%) on average, 13 of them by over 10, and by at most 26. Converging and vibrating the structures again in a triple-zeta basis on every atom moved 21 smaller cases' barriers by 1.2 kJ/mol (1.4%) on average, and by at most 4. The forces leave out the grid's response. Adding it, on a finer grid, moved 34 structures' free energies by 0.3 kJ/mol on average (0.4% of a typical barrier), and by at most 3.", "separate_reactants": {"about": "The zero of every level is the cluster alone at 1 mol/L, and the etchant together with its waters at 1 mol/L, each in the continuum.", "cluster": {"centre": "Si2", "centre's_charge": 1.96, "centre's_neighbours": [{"atoms": "Si2–O5", "group": "O(Ge), which leaves", "length_ang": 1.628, "bond_order": 0.73, "charge": -0.99, "hydrogen_bonds_accepted": 0}, {"atoms": "Si2–O1", "group": "OH", "length_ang": 1.63, "bond_order": 0.76, "charge": -0.91, "hydrogen_bonds_accepted": 0, "angle_from_the_leaving_atom": 112}, {"atoms": "Si2–O3", "group": "OH", "length_ang": 1.63, "bond_order": 0.76, "charge": -0.91, "hydrogen_bonds_accepted": 0, "angle_from_the_leaving_atom": 112}, {"atoms": "Si2–O4", "group": "OH", "length_ang": 1.644, "bond_order": 0.72, "charge": -0.9, "hydrogen_bonds_accepted": 1, "angle_from_the_leaving_atom": 104}], "highest_filled_eV": -11.468, "lowest_empty_eV": 0.37}, "etchant_with_its_waters": {"molecules": "NH₃ + 4 H₂O", "highest_filled_eV": -10.638, "imaginary_modes_counted_as_real_per_cm": ["34i"]}}, "mechanism": "associative: the centre takes a new group, and the bond breaks afterwards", "lowest_path_found": [{"point": "the reactants' complex", "molecules": "GeSiH₅O₇⁻ + NH₄⁺ + 4 H₂O", "free_energy_at_25_C_kJ_per_mol": {"ωB97M-V": -1.1, "PBE0-D3(BJ)": -10.6, "r²SCAN-D4": -14.5, "LC-ωPBE-D3(BJ)": -2.7, "ωB97M-V in C-PCM": 2.0}, "energy_without_thermal_terms_by_ωB97M-V_kJ_per_mol": -75.6, "centre": "Si6", "centre's_charge": 1.89, "centre's_neighbours": [{"atoms": "Si6–O5", "group": "O(Ge), which leaves", "length_ang": 1.661, "bond_order": 0.68, "charge": -0.98, "hydrogen_bonds_accepted": 0}, {"atoms": "Si6–O7", "group": "OH", "length_ang": 1.65, "bond_order": 0.72, "charge": -0.92, "hydrogen_bonds_accepted": 0, "angle_from_the_leaving_atom": 108}, {"atoms": "Si6–O8", "group": "O", "length_ang": 1.592, "bond_order": 0.9, "charge": -1.04, "hydrogen_bonds_accepted": 3, "angle_from_the_leaving_atom": 112}, {"atoms": "Si6–O9", "group": "OH", "length_ang": 1.652, "bond_order": 0.73, "charge": -0.95, "hydrogen_bonds_accepted": 0, "angle_from_the_leaving_atom": 107}], "imaginary_modes_counted_as_real_per_cm": ["29i", "7i"]}, {"point": "saddle 1", "what": "Between the two ends of its descents, Si6–O13 forms and H28 moves from O13 to N11.", "unstable_mode_per_cm": "770i", "that_mode_mostly_changes": ["N11–H28", "O13–H28"], "free_energy_at_25_C_kJ_per_mol": {"ωB97M-V": 51.9, "PBE0-D3(BJ)": 46.5, "r²SCAN-D4": 36.9, "LC-ωPBE-D3(BJ)": 52.2, "ωB97M-V in C-PCM": 51.6}, "energy_without_thermal_terms_by_ωB97M-V_kJ_per_mol": -28.3, "centre": "Si6", "centre's_charge": 1.88, "centre's_neighbours": [{"atoms": "Si6–O5", "group": "O(Ge), which leaves", "length_ang": 1.634, "bond_order": 0.71, "charge": -0.98, "hydrogen_bonds_accepted": 0}, {"atoms": "Si6–O7", "group": "OH", "length_ang": 1.654, "bond_order": 0.74, "charge": -0.91, "hydrogen_bonds_accepted": 0, "angle_from_the_leaving_atom": 117}, {"atoms": "Si6–O8", "group": "OH", "length_ang": 1.669, "bond_order": 0.7, "charge": -0.89, "hydrogen_bonds_accepted": 1, "angle_from_the_leaving_atom": 119}, {"atoms": "Si6–O9", "group": "OH", "length_ang": 1.707, "bond_order": 0.61, "charge": -0.9, "hydrogen_bonds_accepted": 1, "angle_from_the_leaving_atom": 96}, {"atoms": "Si6–O13", "group": "OH₂", "length_ang": 2.174, "bond_order": 0.28, "charge": -0.78, "hydrogen_bonds_accepted": 1, "angle_from_the_leaving_atom": 83}], "other_changing_bonds": [{"atoms": "N11–H28", "length_ang": 1.333, "bond_order": 0.4}, {"atoms": "O13–H28", "length_ang": 1.181, "bond_order": 0.46}]}, {"point": "intermediate 1", "what": "an adduct", "molecules": "GeSiH₇O₈⁻ + NH₄⁺ + 3 H₂O", "free_energy_at_25_C_kJ_per_mol": {"ωB97M-V": 29.4, "PBE0-D3(BJ)": 27.5, "r²SCAN-D4": 21.2, "LC-ωPBE-D3(BJ)": 28.2, "ωB97M-V in C-PCM": 30.2}, "energy_without_thermal_terms_by_ωB97M-V_kJ_per_mol": -59.4, "centre": "Si6", "centre's_charge": 1.86, "centre's_neighbours": [{"atoms": "Si6–O5", "group": "O(Ge), which leaves", "length_ang": 1.798, "bond_order": 0.5, "charge": -0.97, "hydrogen_bonds_accepted": 1}, {"atoms": "Si6–O7", "group": "OH", "length_ang": 1.698, "bond_order": 0.66, "charge": -0.9, "hydrogen_bonds_accepted": 1, "angle_from_the_leaving_atom": 89}, {"atoms": "Si6–O8", "group": "OH", "length_ang": 1.754, "bond_order": 0.59, "charge": -0.97, "hydrogen_bonds_accepted": 0, "angle_from_the_leaving_atom": 177}, {"atoms": "Si6–O9", "group": "OH", "length_ang": 1.703, "bond_order": 0.64, "charge": -0.88, "hydrogen_bonds_accepted": 1, "angle_from_the_leaving_atom": 88}, {"atoms": "Si6–O13", "group": "OH", "length_ang": 1.69, "bond_order": 0.69, "charge": -0.93, "hydrogen_bonds_accepted": 0, "angle_from_the_leaving_atom": 90}]}, {"point": "saddle 2", "what": "Between the two ends of its descents, Si6–O5 breaks.", "unstable_mode_per_cm": "179i", "that_mode_mostly_changes": ["O5–Si6"], "free_energy_at_25_C_kJ_per_mol": {"ωB97M-V": 53.5, "PBE0-D3(BJ)": 52.3, "r²SCAN-D4": 43.1, "LC-ωPBE-D3(BJ)": 55.6, "ωB97M-V in C-PCM": 61.0}, "energy_without_thermal_terms_by_ωB97M-V_kJ_per_mol": -31.7, "centre": "Si6", "centre's_charge": 1.9, "centre's_neighbours": [{"atoms": "Si6–O5", "group": "O(Ge), which leaves", "length_ang": 2.327, "bond_order": 0.21, "charge": -1.0, "hydrogen_bonds_accepted": 1}, {"atoms": "Si6–O7", "group": "OH", "length_ang": 1.648, "bond_order": 0.74, "charge": -0.91, "hydrogen_bonds_accepted": 0, "angle_from_the_leaving_atom": 82}, {"atoms": "Si6–O8", "group": "OH", "length_ang": 1.675, "bond_order": 0.68, "charge": -0.94, "hydrogen_bonds_accepted": 0, "angle_from_the_leaving_atom": 175}, {"atoms": "Si6–O9", "group": "OH", "length_ang": 1.678, "bond_order": 0.66, "charge": -0.87, "hydrogen_bonds_accepted": 2, "angle_from_the_leaving_atom": 82}, {"atoms": "Si6–O13", "group": "OH", "length_ang": 1.651, "bond_order": 0.74, "charge": -0.92, "hydrogen_bonds_accepted": 0, "angle_from_the_leaving_atom": 78}]}, {"point": "the products' complex", "molecules": "GeH₃O₄⁻ + SiH₄O₄ + NH₄⁺ + 3 H₂O", "free_energy_at_25_C_kJ_per_mol": {"ωB97M-V": 17.3, "PBE0-D3(BJ)": 4.8, "r²SCAN-D4": -0.6, "LC-ωPBE-D3(BJ)": 16.5, "ωB97M-V in C-PCM": 21.3}, "energy_without_thermal_terms_by_ωB97M-V_kJ_per_mol": -62.9, "centre": "Si6", "centre's_charge": 1.93, "centre's_neighbours": [{"atoms": "Si6–O5", "group": "O(Ge), which leaves", "length_ang": 3.626, "bond_order": 0, "charge": -1.02, "hydrogen_bonds_accepted": 2}, {"atoms": "Si6–O7", "group": "OH", "length_ang": 1.628, "bond_order": 0.78, "charge": -0.94, "hydrogen_bonds_accepted": 0}, {"atoms": "Si6–O8", "group": "OH", "length_ang": 1.641, "bond_order": 0.74, "charge": -0.92, "hydrogen_bonds_accepted": 0}, {"atoms": "Si6–O9", "group": "OH", "length_ang": 1.642, "bond_order": 0.72, "charge": -0.92, "hydrogen_bonds_accepted": 1}, {"atoms": "Si6–O13", "group": "OH", "length_ang": 1.633, "bond_order": 0.76, "charge": -0.94, "hydrogen_bonds_accepted": 1}]}], "barrier": {"at_25_C_kJ_per_mol": {"ωB97M-V": 54.6, "PBE0-D3(BJ)": 62.9, "r²SCAN-D4": 57.7, "LC-ωPBE-D3(BJ)": 58.2, "ωB97M-V in C-PCM": 61.0}, "range_over_the_methods_kJ_per_mol": 8.3, "that_range_as_percent_of_ωB97M-V's_barrier": 15, "by_ωB97M-V_it_runs": "from the reactants' complex to saddle 2", "its_parts_by_ωB97M-V_kJ_per_mol": {"energy_in_a_vacuum": 66.9, "the_continuum": -23.0, "zero_point_energy": 4.2, "thermal_enthalpy": -3.9, "minus_T_times_entropy": 10.3}, "the_same_rise_by_the_structures'_B3LYP-D4_kJ_per_mol": 74.7}, "rates": [{"celsius": 25, "barrier_by_ωB97M-V_kJ_per_mol": 54.6, "log10_of_the_rate_per_second_with_1_mol_per_L_of_etchant": {"ωB97M-V": 3.2, "PBE0-D3(BJ)": 1.8, "r²SCAN-D4": 2.7, "LC-ωPBE-D3(BJ)": 2.6, "ωB97M-V in C-PCM": 2.1}, "log10_of_the_dilute_rate_constant_from_the_separate_reactants_by_ωB97M-V_L_per_mol_s": 3.4}, {"celsius": 80, "barrier_by_ωB97M-V_kJ_per_mol": 66.6, "log10_of_the_rate_per_second_with_1_mol_per_L_of_etchant": {"ωB97M-V": 3.0, "PBE0-D3(BJ)": 3.2, "r²SCAN-D4": 4.1, "LC-ωPBE-D3(BJ)": 2.7, "ωB97M-V in C-PCM": 1.9}}], "net_reaction": {"about": "That bond's reaction with the neutral reagent, between separate molecules in the continuum with no explicit water, each at 1 mol/L but for water, which is pure. Against eight measured equilibria, ωB97M-V's net reactions are 28 kJ/mol (109%) too favourable for the four in which HF replaces a borate's OH, and 6 (47%) off on average for the rest.", "smiles": "O + O[Si](O)(O)[O][Ge]([OH])([OH])[OH] >> O[Si](O)(O)O + [OH][Ge]([OH])([OH])[OH]", "free_energy_at_25_C_kJ_per_mol": {"ωB97M-V": -4.6, "PBE0-D3(BJ)": -4.3, "r²SCAN-D4": -5.4, "LC-ωPBE-D3(BJ)": -3.3, "CCSD(T)": -4.2, "ωB97M-V in C-PCM": 0.0}, "energy_without_thermal_terms_by_ωB97M-V_kJ_per_mol": 15.2}, "starts_in_the_search": 10627, "series": ["Si(OH)₃ bound to a glass's dopant through O, in which what changes is the group that leaves", "Si(OH)₃–OGe(OH)₃ with each etchant"], "structures_ang": {"the separate cluster": ["O -1.145 -2.128 1.413", "Si -1.057 -1.070 0.176", "O -1.790 -1.889 -1.027", "O -1.764 0.378 0.505", "O 0.479 -0.674 -0.190", "Ge 1.446 0.813 -0.302", "O 2.186 0.956 -1.899", "O 0.400 2.188 0.100", "O 2.875 0.705 0.730", "H -0.761 -1.883 2.269", "H -1.854 -1.479 -1.903", "H -2.700 0.430 0.749", "H 1.532 1.091 -2.604", "H -0.502 1.864 0.307", "H 2.654 0.698 1.676"], "the reactants' complex": ["O -1.974 0.562 -1.141", "Ge -2.289 -0.865 -0.121", "O -1.838 -2.365 -0.945", "O -4.004 -0.913 0.312", "O -1.479 -0.710 1.436", "Si 0.020 -0.224 1.960", "O 0.367 -1.075 3.331", "O 1.147 -0.468 0.861", "O -0.124 1.354 2.425", "O -0.989 2.753 0.199", "N 1.506 1.617 -0.810", "O 3.678 -1.048 1.470", "O 0.841 -2.019 -1.208", "O 0.113 0.052 -2.800", "H -1.258 0.389 -1.811", "H -0.856 -2.384 -1.095", "H -4.584 -0.987 -0.463", "H -0.231 -0.976 4.086", "H 1.218 1.264 -1.737", "H -0.464 1.960 1.725", "H -1.467 2.050 -0.306", "H -1.585 3.515 0.234", "H 1.451 0.803 -0.119", "H 0.829 2.337 -0.513", "H 2.450 2.011 -0.853", "H 2.723 -0.820 1.287", "H 3.840 -0.724 2.368", "H 1.014 -1.475 -0.371", "H 1.535 -2.691 -1.264", "H -0.033 -0.135 -3.739", "H 0.445 -0.788 -2.396"], "saddle 1": ["O -1.323 1.819 0.446", "Ge -1.688 0.128 0.855", "O -1.731 -0.021 2.610", "O -3.266 -0.371 0.218", "O -0.461 -0.969 0.232", "Si 0.793 -1.150 -0.800", "O 1.753 -2.483 -0.609", "O 1.361 0.178 -1.638", "O -0.135 -1.764 -2.095", "O -0.905 1.794 -2.243", "N 1.487 2.051 1.470", "O -2.515 -0.516 -2.444", "O 1.945 -0.343 0.858", "O 0.742 -0.973 3.265", "H -1.200 1.919 -0.537", "H -0.858 -0.375 2.931", "H -3.186 -0.466 -0.763", "H 2.370 -2.469 0.136", "H 2.007 0.729 -1.174", "H 0.351 -1.941 -2.913", "H -1.558 1.093 -2.461", "H -0.056 1.307 -2.175", "H 2.106 2.721 1.007", "H 1.551 2.212 2.478", "H 0.521 2.243 1.174", "H -1.685 -1.060 -2.394", "H -3.023 -0.861 -3.193", "H 1.759 0.788 1.143", "H 2.908 -0.433 0.796", "H 1.218 -0.858 2.405", "H 0.717 -1.930 3.415"], "intermediate 1": ["O 1.944 -1.564 -0.238", "Ge 0.909 -1.268 1.181", "O 1.906 -1.356 2.657", "O -0.241 -2.600 1.391", "O 0.049 0.259 1.057", "Si 0.675 1.938 1.204", "O 2.138 1.302 1.788", "O 1.244 3.597 1.259", "O 0.441 2.097 -0.475", "O 1.042 0.139 -2.174", "N -2.351 0.093 -0.223", "O -1.452 -3.316 -0.933", "O -0.572 2.296 2.287", "O -1.313 -1.118 -2.566", "H 1.685 -0.976 -0.992", "H 2.297 -0.464 2.756", "H -0.669 -2.867 0.535", "H 2.813 1.978 1.935", "H 1.245 3.978 2.147", "H 0.650 2.988 -0.791", "H 0.834 0.918 -1.584", "H 1.624 0.471 -2.873", "H -2.773 1.021 -0.330", "H -3.005 -0.517 0.276", "H -2.140 -0.311 -1.160", "H -1.374 -2.582 -1.589", "H -1.003 -4.071 -1.342", "H -1.086 1.511 2.524", "H -1.442 0.166 0.315", "H -0.434 -0.658 -2.562", "H -1.640 -1.083 -3.478"], "saddle 2": ["O 1.429 -1.274 -1.268", "Ge 0.770 -1.400 0.419", "O 2.088 -1.863 1.530", "O -0.241 -2.867 0.428", "O -0.057 0.066 0.824", "Si 0.477 2.148 -0.068", "O -0.713 1.731 -1.130", "O 0.730 3.686 -0.679", "O 1.959 1.407 -0.329", "O 3.493 0.507 1.818", "N -2.666 -0.323 1.139", "O -0.800 -1.193 -2.921", "O 0.155 2.514 1.510", "O -2.506 -2.175 -1.041", "H 1.829 -0.385 -1.336", "H 2.650 -1.075 1.731", "H -1.081 -2.722 -0.069", "H -0.986 0.806 -1.039", "H 1.258 4.282 -0.130", "H 2.566 1.940 -0.868", "H 2.967 0.917 1.094", "H 3.249 1.002 2.615", "H -2.884 -0.984 0.370", "H -1.606 -0.121 1.080", "H -3.207 0.539 1.024", "H -0.948 -0.261 -3.145", "H 0.035 -1.197 -2.394", "H 0.006 1.697 2.015", "H -2.903 -0.750 2.040", "H -3.087 -2.848 -1.427", "H -1.976 -1.804 -1.794"], "the products' complex": ["O 0.416 -3.079 -1.011", "Ge 0.237 -2.785 0.738", "O 1.865 -2.393 1.441", "O -0.216 -4.430 1.287", "O -0.824 -1.504 1.180", "Si 1.502 1.254 0.818", "O 2.666 0.151 1.102", "O 1.971 2.724 1.378", "O 1.353 1.424 -0.809", "O 0.397 -0.660 -2.333", "N -2.115 -0.406 -0.913", "O -2.065 2.180 0.455", "O 0.088 0.849 1.527", "O -0.556 3.114 -1.615", "H 0.452 -2.228 -1.513", "H 2.548 -3.033 1.183", "H -0.326 -4.471 2.250", "H 2.407 -0.800 1.229", "H 2.049 2.841 2.337", "H 0.693 2.099 -1.136", "H 0.841 0.068 -1.835", "H 0.733 -0.606 -3.240", "H -1.407 -0.396 -1.667", "H -2.966 -0.875 -1.235", "H -1.681 -0.918 -0.080", "H -1.341 1.780 0.995", "H -2.620 2.685 1.068", "H -0.255 -0.120 1.415", "H -2.331 0.560 -0.618", "H -1.192 2.925 -0.882", "H -0.320 4.049 -1.515"]}, "run_times": ["search by a learned potential (OrbMol-v2) plus a model of solvation (31 atoms): 742 s on 32 vCPUs (Intel Xeon).", "convergence of saddles, with the descents to their ends, by B3LYP-D4 in C-PCM water, in PySCF, 2 runs (31 atoms): 898 to 1,148 s each on 16 vCPUs (AMD EPYC).", "relaxation of the lowest candidates by B3LYP-D4 in C-PCM water, in PySCF, 3 runs (31 atoms): 572 to 916 s each on 16 vCPUs (AMD EPYC, Intel Xeon).", "vibrations by B3LYP-D4 in C-PCM water, in PySCF, 5 runs (31 atoms): 861 to 1,092 s each on 32 vCPUs (AMD EPYC, Intel Xeon).", "search by a learned potential (OrbMol-v2) plus a model of solvation, 2 runs (15 to 16 atoms): 124 to 433 s each on 16 vCPUs (AMD EPYC).", "relaxation of the lowest candidates by B3LYP-D4 in C-PCM water, in PySCF (15 atoms): 271 s on 8 vCPUs (AMD EPYC).", "vibrations by B3LYP-D4 in C-PCM water, in PySCF (15 atoms): 193 s on 16 vCPUs (AMD EPYC).", "relaxation of the lowest candidates by B3LYP-D4 in C-PCM water, in PySCF, 4 runs (3 to 16 atoms): 17 to 155 s each on 4 vCPUs (AMD EPYC, Intel Xeon).", "vibrations by B3LYP-D4 in C-PCM water, in PySCF, 4 runs (3 to 16 atoms): 7 to 267 s each on 4 vCPUs (AMD EPYC).", "search by a learned potential (OrbMol-v2) plus a model of solvation, 3 runs (3 to 9 atoms): 10 to 208 s each on 4 vCPUs (AMD EPYC, Intel Xeon).", "def2-TZVPD single points in PySCF, in four functionals in SMD water, and in ωB97M-V also in C-PCM and a vacuum, 5 runs (31 atoms): 894 to 1,211 s each on 8 vCPUs (AMD EPYC).", "def2-TZVPD single points in PySCF, in four functionals in SMD water, and in ωB97M-V also in C-PCM and a vacuum, 5 runs (3 to 16 atoms): 18 to 352 s each on 4 vCPUs (AMD EPYC, Intel Xeon)."]}